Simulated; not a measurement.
{"fragment": "Al(acac)", "formula": "AlC5H7O2", "abbreviations": {"acac": "acetylacetonate, C5H7O2"}, "face": "θ-CuAl₂(101)", "about": "Part of a network of reactions for the thermal atomic layer deposition of CuAl2 on itself. The slab was cut from the crystal at rev-vdW-DF2's lattice (a = 6.044, c = 4.870 Å), and is 6.3 Å thick, with its lowest 42% of atoms held and Al and Cu outermost. In rev-vdW-DF2 its surface energy is 20% above that of the lowest face that was tried, (001), at chemical potentials midway between those of the film's equilibria with its two neighbouring solids. In rev-vdW-DF2's tests of this slab with Cl, CO and an adatom, a finer k-mesh than the energies' moved an energy of adsorption by up to 0.03 eV (2.5%), a wider cell (where the site was the same) by 0.01 eV (1.1%), and more held layers by 0.11 eV (10.4%), where the percentages are of those energies' mean size. By rev-vdW-DF2's static energies this ending would take up more Al even at the film's Al-poor limit, so a lone fragment here binds to a face that would probably be partly covered. The film is taken to be this form of the crystal, though it may grow in another, or be amorphous.", "method": "Plane-wave PAW DFT. rev-vdW-DF2 made the structures and vibrations, from starts that learned potentials proposed, and r²SCAN+rVV10, optB88-vdW and RPBE are single points on those structures. optB88-vdW is close kin to rev-vdW-DF2, so their agreement shows little, and RPBE has no dispersion, so it binds large fragments too weakly. A star marks what is adsorbed. Each fragment is alone in its cell on a clean face, where a film that grows is crowded and rough. Energies are electronic, with no zero-point energy unless they say so. The slab is Al48Cu24, with its lowest 30 atoms held, in a cell of 1.41 nm² by 25 Å, with a dipole correction. Its k-mesh is 2×2 shifted for structures and 3×3 shifted for energies, which are extrapolated from a Gaussian smearing of 0.2 eV. Each energy had a search for lower electronic states. rev-vdW-DF2's also tested for a magnet, and the other methods have spin only where it found one. Free molecules and solids were relaxed in rev-vdW-DF2 too, in cells and meshes of their own, and each method has one cutoff for them and the slab. Atoms count as bonded within 1.22 times the sum of their covalent radii plus 0.1 Å, and hollows of different stacking aren't told apart. Wavenumbers are with the slab held still, so by the reduced mass the stretch of a bond to one of its atoms is too low, by up to about half where that atom is much the lighter.", "search": "The learned potential PET-MAD relaxed 112 starts, which were made by docking it at random sites. It then tried 96 changes to the lowest. Another learned potential relaxed 144 more starts. DFT relaxed 5 of the proposed structures.", "known_errors": ["Against 9 binding energies of H, O and small molecules on Ru, Rh and Ir, derived from measurements, the mean absolute error was 0.33 eV (29% of the mean size) in rev-vdW-DF2, 0.49 (43%) in r²SCAN+rVV10, 0.33 (29%) in optB88-vdW and 0.29 (25%) in RPBE. In rev-vdW-DF2, all of them were too strong. RPBE's error is mostly that of NH₃ and two alkanes, which it binds too weakly or not at all. In rev-vdW-DF2, 7 differences between them of over 0.2 eV (0.61 on average) were 25% off, and 100% had the right sign. So rev-vdW-DF2 missed our pass mark (0.2 eV and 25%, with differences under 50% off and 85% right in sign). Trends between faces are barely tested. No measured case had a halogen, a precursor or a large ligand, or was on Mo or a compound.", "In all 26 whole reactions that were checked against tabulated enthalpies (of metal halides, carbonyls and RuO₄), all four methods put the way from the gaseous precursor to the film too far uphill, by a mean 1.6 to 1.9 eV a molecule (47% to 57% of the mean size). Their spread doesn't show this error, and how it's shared among the steps is unknown.", "A random 75 early fragments were searched again, about three times as hard and from another seed. In rev-vdW-DF2 that found a state over 0.1 eV lower (3% of a mean formation energy) in 6 of them, by at most 0.8 eV. The larger ones among them had had about 50 to 65 starts on PET-MAD, where later ones have 112."], "formation_energy_eV": {"reaction": "Al(solid) + 5 CH4(g) + 2 H2O(g) → Al(acac)* + 8.5 H2(g)", "rev-vdW-DF2": 3.26, "r²SCAN+rVV10": 3.72, "optB88-vdW": 2.96, "RPBE": 5.36, "range": "2.40 eV, 63% of their mean size (0.76 eV without RPBE)", "signs": "agree"}, "in_rev-vdW-DF2": {"bonded": "Al to 2 Al and 1 Cu; C to 1 Al and 1 Cu; O to 1 Al", "bonds_to_the_slab_Å": {"Al1–Cu(s)": [2.42], "Al1–Al(s)": [2.7, 3.14], "C6–Cu(s)": [2.12], "C6–Al(s)": [2.51], "O7–Al(s)": [1.84]}, "own_bonds_Å": {"C2–C6": 1.52, "Al1–O7": 1.83, "C6–O7": 1.52, "C6–C8": 1.48, "C8–C10": 1.37, "C10–C11": 1.5, "Al1–O15": 1.75, "C10–O15": 1.36}, "bader_charge_e": -0.5, "bader_charges_e": {"Al1": 1.58, "C2": 0.03, "C6": 0.12, "O7": -1.44, "C8": -0.08, "C10": 0.55, "C11": 0.04, "O15": -1.34}, "work_function_eV": {"clean": 4.6, "with_it": 4.41}, "d_band_centre_of_the_bonded_atoms_when_clean_eV": -3.3, "largest_move_of_a_slab_atom_Å": 0.38, "poses_and_their_eV_above_it_on_the_structures_mesh": [["Al to 2 Al and 1 Cu; C to 1 Al and 1 Cu; O to 1 Al", 0.0], ["Al to 3 Al and 1 Cu; O to 1 Al", 0.02], ["Al to 1 Al and 1 Cu", 0.03], ["Al to 2 Al and 1 Cu; C to 1 Al; O to 1 Al", 0.06]], "structure_Å": "Al1 0.00 0.00 1.41; C2 -2.66 -2.89 2.52; H3 -2.62 -3.97 2.73; H4 -2.68 -2.35 3.48; H5 -3.60 -2.70 1.98; C6 -1.43 -2.50 1.71; O7 -1.53 -1.01 1.41; C8 -0.18 -2.80 2.44; H9 -0.04 -3.87 2.64; C10 0.74 -1.96 3.00; C11 1.91 -2.46 3.78; H12 1.93 -1.99 4.77; H13 1.89 -3.55 3.90; H14 2.85 -2.18 3.27; O15 0.71 -0.61 2.89; Al(s) 0.74 -2.05 -0.86; Cu(s) 1.67 0.26 -0.32; Al(s) 0.19 2.31 0.02; Cu(s) -1.32 -3.51 -0.15; Al(s) -2.56 -1.19 -0.11"}, "run_times": ["a search for a fragment's poses with the learned potential PET-MAD (87 atoms): 792 s on 16 vCPUs (AMD EPYC).", "relaxations with a learned potential, and not DFT (87 atoms): 24 s on one shared H100.", "rev-vdW-DF2 relaxation of a slab, 6 runs (72 to 87 atoms): 53 to 568 s each on 16 vCPUs (AMD EPYC, Intel Xeon).", "rev-vdW-DF2 single point on a slab, with a search for lower electronic states, 4 runs (72 to 87 atoms): 18 to 310 s each on 16 vCPUs (AMD EPYC, Intel Xeon).", "r²SCAN+rVV10 single point on a slab, with a search for lower electronic states, 2 runs (72 to 87 atoms): 272 to 322 s each on 16 vCPUs (Intel Xeon).", "optB88-vdW single point on a slab, with a search for lower electronic states, 2 runs (72 to 87 atoms): 32 to 47 s each on 16 vCPUs (AMD EPYC, Intel Xeon).", "RPBE single point on a slab, with a search for lower electronic states, 2 runs (72 to 87 atoms): 27 to 107 s each on 16 vCPUs (AMD EPYC, Intel Xeon).", "rev-vdW-DF2 force constants of an adsorbate by finite differences in the DFT code, 3 runs (87 atoms): 416 to 814 s each on 16 vCPUs (AMD EPYC, Intel Xeon)."]}